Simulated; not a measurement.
{"formula": "La5Si3N9", "space_group": "Cmce", "property": "surface energy and band edges", "of": {"face": "(0 0 1)", "terminations": ["N, with 2 La at 0.10 Å beneath it as cut", "La, with N at 1.11 Å beneath it as cut"]}, "method": {"name": "r²SCAN on a slab", "program": "dft"}, "notes": ["The cut breaks 24.6 La–N (2.41 to 3.05 Å) and 1.6 Si–N (1.75 Å) bonds per nm², for the two new faces together.", "The slab's two sides differ, so its energy and stress are their means, and any pair of numbers is in the order of the terminations.", "The slab is bare and stoichiometric. A learned potential (PET-OMat) chose its cut.", "The remaining notes are on the crystal's structure and ground state.", "The gap in r²SCAN is typically 20 to 30% too narrow, by our tests."], "caution": "Some of these results are doubtful; see the notes after them.", "structure": {"cell": {"a": 10.677, "b": 11.435, "c": 16.032}, "sites": [["La", "8d", 0.2068, 0, 0], ["La", "8f", 0, 0.0038, 0.3863], ["La", "8f", 0, 0.0179, 0.8378], ["La", "16g", 0.2106, 0.2436, 0.6305], ["Si", "8e", 0.25, 0.0357, 0.25], ["Si", "8f", 0, 0.2223, 0.2737], ["Si", "8f", 0, 0.2381, 0.4824], ["N", "8f", 0, 0.1365, 0.0444], ["N", "8f", 0, 0.1626, 0.7056], ["N", "8f", 0, 0.2299, 0.8757], ["N", "16g", 0.1246, 0.1304, 0.2575], ["N", "16g", 0.1312, 0.1471, 0.4996], ["N", "16g", 0.2382, 0.0354, 0.8453]], "relaxed_in": "r²SCAN", "starting_structure": "a calculated one from the Materials Project", "slab": {"atoms": 136, "thickness_A": 32.1, "surface_cell": {"a": 7.82, "b": 7.82, "gamma": 93.9}}}, "values": {"mean_surface_energy_J_per_m2": null, "ionisation_energy_eV": null, "electron_affinity_eV": null}, "ground_state": {"method": "r²SCAN", "program": "dft", "energy_above_hull_meV_per_atom": 0, "magnetic_order": "none"}, "notes_on_the_results": {"notes": ["As cut, the slab has an electric field inside, from a polar cut or from charge that passes between its sides, and it wasn't relaxed. Another termination of this face needn't have one. Such a field tilts a slab's levels, and makes its energy depend on its thickness. So its figures are unreliable, and none is given as a value."], "on_the_method": {"known_error": "None applies, since it gives no value."}}, "run_times": {"this_property": ["The learned potential PET-OMat, first guess at the structure, which DFT may not use (68 atoms): 12 s on 4 vCPUs (Intel Xeon).", "The learned potential PET-OMat, screening and relaxations of candidate slabs, 5 runs: from 10 s (at most 128 atoms) to 12 min (at most 200 atoms, 6 faces) on 16 vCPUs, summing to 23 min.", "r²SCAN relaxation in a fixed cell, 8 runs (cell with vacuum): from 43 s (68 atoms, 9 k-points, 7 steps) to 3.3 min (204 atoms, 3 k-points, 7 steps) on 16 vCPUs, summing to 16 min.", "r²SCAN single point, 20 runs: from 11 s (68 atoms, 4 k-points, cell with vacuum) to 7.2 min (136 atoms, 49 k-points, cell with vacuum) on 16 vCPUs (AMD EPYC), summing to 34 min.", "r²SCAN single point with band energies, 6 runs: from 11 s (68 atoms, 8 k-points, bands at 1 k-point) to 7.1 min (204 atoms, 6 k-points, bands at 17 k-points, cell with vacuum) on 16 vCPUs (AMD EPYC), summing to 21 min.", "HSE06 single point with band energies (68 atoms, 8 k-points, bands at 2 k-points): 89 s on 32 vCPUs (Intel Xeon).", "HSE06 single point, 4 runs (cell with vacuum): from 61 s (68 atoms, 4 k-points) to 7.3 min (136 atoms, 3 k-points) on 16 vCPUs (AMD EPYC), summing to 14 min.", "Together these used 29 vCPU-hours.", "These runs were for 6 cuts of its faces together."]}}